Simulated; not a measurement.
{"formula": "KCdBr2Cl", "space_group": "P2_1/m", "property": "refractive index and optical absorption", "method": {"name": "r²SCAN+rVV10 by independent particles, moved to HSE06's gap, without excitons, local fields, phonons or spin–orbit coupling", "program": "dft", "known_error": "In our tests on 54 crystals with direct gaps over 1.2 eV, it missed the refractive index measured below the gap by 3% on average, while Abbe numbers were about a quarter too high, and absorption near the edge was often only half the measured."}, "notes": ["The onsets rest on HSE06's gap, which is too narrow in such halides, and leave out excitons, which lower a real edge and so take back part of that error. In our tests on five, that gap lay from 1.5 eV under the measured edge of absorption to 0.3 above it.", "The remaining notes are on the crystal's structure and ground state.", "The gap of a halide in r²SCAN+rVV10 is typically 25 to 35% too narrow, by our tests."], "structure": {"cell": {"a": 8.568, "b": 4.187, "c": 8.387, "beta": 99.31}, "sites": [["K", "2e", 0.1962, 0.25, 0.36], ["Cd", "2e", 0.3457, 0.25, 0.8311], ["Br", "2e", 0.5986, 0.25, 0.3706], ["Br", "2e", 0.6743, 0.25, 0.9388], ["Cl", "2e", 0.0584, 0.25, 0.7137]], "relaxed_in": "r²SCAN+rVV10", "starting_structure": "a calculated one from the Alexandria database"}, "values": {"refractive_index_at_long_wavelengths": 1.81, "electronic_permittivity": 3.28, "refractive_index_at_589_nm": 1.85, "refractive_index_at_589_nm_by_polarisation": {"at 21° from a": 1.83, "at 30° from c": 1.84, "along b": 1.87}, "birefringence_at_long_wavelengths": 0.035, "birefringence_at_589_nm": 0.039, "abbe_number": 29, "onset_of_direct_absorption_at_1_per_μm_eV": 4.42, "onset_above_band_gap_eV": 0.18, "onset_of_direct_absorption_at_10_per_μm_eV": 5.13, "direct_absorption_at_589_nm_per_μm": 0, "efficiency_of_an_ideal_solar_cell_0.5_μm_thick_by_direct_absorption_percent": 0.0}, "ground_state": {"method": "r²SCAN+rVV10", "program": "dft", "energy_above_hull_meV_per_atom": 40, "magnetic_order": "none"}, "notes_on_the_results": {"notes": ["Every transition is moved up by 0.67 eV, which makes the least direct gap 4.37 eV, as in HSE06. The band gap in HSE06 is 4.25 eV, and without phonons nothing is absorbed between the two.", "The transition across r²SCAN+rVV10's least direct gap, at Γ, is allowed: its Kane energy 2|p|²/m is 1.63 eV, as a mean over polarisations.", "Some polarisation reaches 1 per μm at 4.37 eV, and at 4.79 eV all of them do, a spread of 0.42 eV. The first polarisation lies at 32° from c and the last at 34° from a, 83° apart.", "Up to 11 eV, the mean ε₂, smoothed by 0.1 eV, has peaks of 4.8 at 7.7 eV and 4.4 at 9.6 eV."]}, "run_times": {"this_property": ["HSE06 single point with band energies (10 atoms, 30 k-points, bands at 7 k-points): 20 s on 16 vCPUs (Intel Xeon).", "r²SCAN+rVV10 single point with independent-particle optics (10 atoms, 60 k-points, 30-point k-mesh for the optics, 103 bands, k·p interpolation between the k-points): 99 s on 4 vCPUs (Intel Xeon).", "r²SCAN+rVV10 single point with independent-particle optics (10 atoms, 60 k-points, 1 k-point for the optics, 26 empty bands): 44 s on 4 vCPUs (Intel Xeon).", "Together these used 15 vCPU-minutes."]}}